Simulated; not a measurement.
{"formula": "V2MoRu", "space_group": "Fm-3m", "property": "optical response and colour of a metal", "method": {"name": "r²SCAN", "program": "dft", "known_error": "In our tests on 21 metals, its reflectance near 633 nm missed the measured one by 4 percentage points in the median, but by 19 to 28 in copper, TiN and AuAl₂, and in an earlier test by 38 in VN."}, "notes": ["The spectrum is that of independent particles, without local fields or spin–orbit coupling. The free electrons' damping isn't calculated, but taken as 0.1 eV. The transitions between bands are smeared by 0.1 eV, and their lifetimes, which would smooth peaks and dips, are left out.", "A reflectance is a flat surface's at normal incidence, and the colour is that of its mirror reflection in daylight. They and ε are means over polarisations. The film is free-standing and has that mean ε, and the sunlight is AM1.5G. The sphere is far smaller than the wavelength, and a value for a range is a mean over photon energy. The dip is the lowest clear local minimum from 390 to 750 nm, and its place is only rough.", "The lowest plasmon is taken as the first energy at which ε₁ rises through zero with an ε₂ under 2, or under 5 if that zero is sharp. The strongest peak of energy loss can lie far higher. Over 8 eV ε₁ often grazes zero, so the plasmon can be many eV wide, and another zero could have counted. Its energy hasn't been tested against measurement."], "structure": {"cell": {"a": 6.037}, "sites": [["V", "8c", 0.25, 0.25, 0.25], ["Mo", "4a", 0, 0, 0], ["Ru", "4b", 0.5, 0.5, 0.5]], "relaxed_in": "r²SCAN", "starting_structure": "a calculated one from the Materials Project"}, "values": {"unscreened_plasma_energy_of_free_electrons_eV": 3.94, "lowest_plasmon_eV": 11.12, "interband_onset_eV": null, "reflectance_percent": {"450 nm": 63, "550 nm": 63, "633 nm": 61, "650 nm": 60}, "permittivity_at_633_nm": {"ε1": 6.6, "ε2": 37}, "dip_in_reflectance": {"wavelength_nm": 660, "reflectance_percent": 60}, "interband_ε2": {"0.5 eV": 89, "0.75 eV": 133, "1 eV": 92, "1.25 eV": 51, "1.5 eV": 37, "2 eV": 38, "3 eV": 33, "5 eV": 12}, "colour_CIELAB": {"L*": 83, "a*": -1, "b*": 0, "C*": 1}, "sunlight_absorbed_by_an_opaque_piece_percent": 33, "daylight_through_a_10_nm_film_percent": 10, "absorption_of_a_small_sphere_in_water_um2_per_um3": {"400 to 700 nm": 7.4, "700 to 1350 nm": 3.1}, "mean_interband_ε2_from_800_to_2500_nm": 85}, "ground_state": {"method": "r²SCAN", "program": "dft", "energy_above_hull_meV_per_atom": 0, "magnetic_order": "none"}, "notes_on_the_results": {"notes": ["The mean ε₁ first rises through zero at 0.36 eV, but with an ε₂ of 105 that is too damped to count as a plasmon. The lowest zero that is sharp, or has little loss, is the plasmon at 11.12 eV.", "Up to 8 eV, the mean ε₂ of the transitions between bands has local peaks of 170 at 0.8 eV and 4.5 at 7.6 eV. It is already over 1 at 0.3 eV, the lowest energy that is looked at, so no onset is given. A clear window, in which it stays under 1 just above the plasmon, is looked for only where the plasmon lies under 5 eV.", "The absorption of a small sphere of it in water has no strong, clear peak between 0.5 and 5 eV, but rises to 30 μm² per μm³ by 5 eV. The sphere's plasmon needs ε₁ near −3.5 and a small ε₂."]}, "run_times": {"this_property": ["r²SCAN single point with independent-particle optics (4 atoms, 10×10×10 k-mesh, 38 empty bands, k·p interpolation between the k-points): 3.6 min on 4 vCPUs (Intel Xeon)."]}}